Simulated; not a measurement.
{"material": "amorphous Si₀.₆Al₀.₄O₁.₁N₀.₄₇ on GaN", "family": "amorphous insulators on GaN and silicon carbide", "design": {"channel": "GaN", "host": "Si", "guest": "Al", "share": 0.4, "nitrogen": 0.3}, "what": "one periodic stack of amorphous Si₀.₆Al₀.₄O₁.₁N₀.₄₇ and GaN(0001), with two interfaces", "formula": "Al20Ga120H18N146O60Si30", "method": "Quenched from the melt with the learned potential PET-MAD, and partly relaxed in r²SCAN with the channel's inner planes held. The barriers use this stack's line-up, HSE06 edges for the channel, and dielectric-dependent PBE0 edges for the vibrating glass. The channel is two mirrored halves, whose backs are capped with hydrogen and face each other across a gap.", "check_against_measurements": {"summary": "Barriers for holes were compared with 18 photoemission values from three groups, mostly of simple oxides on GaN. A change of insulator within one group's values was 0.63 eV off, against 1.03 eV for predicting no change, but among the metal oxides alone it was hardly better than predicting no change. Barriers for electrons failed the same check (1.6 eV off, no better than no change), and oxynitrides, the interface's own dipole and the other properties are unchecked.", "properties": {"barrier for holes": {"bar": "missed, with an error in a change of 0.63 eV, where 0.5 was allowed and predicting no change gives 1.03", "least_change_taken_as_resolved": "0.65 eV"}}, "failed": {"barrier for electrons": "an error in a change of 1.63 eV, against a bar of 0.50 and 1.60 for predicting no change"}}, "known_limit": "Against 12 measured cases on GaN and SiC, ten of this method's conduction edges were within about 0.8 eV, as often high as low. MgO's was about 3 eV too low, and that of an oxide of Al and Ti 1.5 eV too high. So a change in the barrier for electrons between insulators was no better than predicting none.", "caveats": ["By our own rule, a cell is partly crystallised if its cations' strongest Bragg peak is over half a perfect crystal's. Glassy ones have 0.15 to 0.4 of it, and some lie between.", "The hybrid's gaps of these glasses can miss those of real films by about 2 eV either way. Silica's is 9.9 eV against a measured 8.9 (Afanas'ev and Stesmans, 2000), and MgO's barriers on GaN are 2.3 eV for holes and 0.1 for electrons, against a measured 1.2 and 2.8 (Supardan and colleagues, 2019)."], "against_photoemission": "This very pair wasn't compared. In the check's SiO₂ on GaN, the barrier for holes is within 0.1 eV of the median of 2 series of measurements (whose values span 1.2 eV). Nitrogen moves the valence edge, and this design may miss by another amount.", "quench_ps": 13.8, "partly_crystallised": false, "strongest_bragg_peak_of_the_cations": 0.221, "barriers_ev": {"electrons": 2.835, "holes": 0.293}, "r2scan_gap_at_one_k_point_ev": 1.039, "largest_force_left_ev_angstrom": 0.127, "structure_from_learned_potential": {"lattice_angstrom": [[9.567, 5.524, 0.0], [-9.567, 5.524, 0.0], [0.0, 0.0, 46.544]], "sites_fractional": [["Ga", 0.0016, 0.5008, 0.6003], ["Ga", 0.1678, 0.8392, 0.6075], ["Ga", 0.0039, 0.0041, 0.6017], ["Ga", 0.1641, 0.3375, 0.602], ["Ga", 0.3398, 0.6696, 0.6028], ["Ga", 0.3348, 0.1734, 0.6011], ["Ga", 0.5052, 0.5089, 0.6039], ["Ga", 0.6762, 0.8359, 0.6012], ["Ga", 0.506, 0.998, 0.6051], ["Ga", 0.6712, 0.333, 0.603], ["Ga", 0.8399, 0.6637, 0.6031], ["Ga", 0.8319, 0.1651, 0.6008], ["N", 0.1711, 0.6723, 0.5915], ["N", 0.3376, 0.0045, 0.5922], ["N", 0.1721, 0.1739, 0.5879], ["N", 0.3349, 0.5015, 0.5894], ["N", 0.5036, 0.8338, 0.5883], ["N", 0.5038, 0.3381, 0.5907], ["N", 0.6733, 0.666, 0.5882], ["N", 0.8394, 0.0038, 0.5875], ["N", 0.6636, 0.1645, 0.5888], ["N", 0.836, 0.4984, 0.5875], ["N", 0.0041, 0.8351, 0.5899], ["N", 0.9996, 0.3356, 0.5872], ["Ga", 0.1678, 0.6683, 0.5479], ["Ga", 0.334, 0.9997, 0.5482], ["Ga", 0.1671, 0.1677, 0.5464], ["Ga", 0.3338, 0.5003, 0.5472], ["Ga", 0.5006, 0.8337, 0.547], ["Ga", 0.501, 0.3347, 0.5475], ["Ga", 0.6677, 0.6664, 0.5469], ["Ga", 0.8341, 0.0003, 0.5463], ["Ga", 0.6656, 0.166, 0.5471], ["Ga", 0.8333, 0.5, 0.5464], ["Ga", 0.0006, 0.8331, 0.5477], ["Ga", 0.9999, 0.3335, 0.5461], ["N", 0.0, 0.5, 0.5333], ["N", 0.1667, 0.8333, 0.5333], ["N", 0.0, 0.0, 0.5333], ["N", 0.1667, 0.3333, 0.5333], ["N", 0.3333, 0.6667, 0.5333], ["N", 0.3333, 0.1667, 0.5333], ["N", 0.5, 0.5, 0.5333], ["N", 0.6667, 0.8333, 0.5333], ["N", 0.5, 0.0, 0.5333], ["N", 0.6667, 0.3333, 0.5333], ["N", 0.8333, 0.6667, 0.5333], ["N", 0.8333, 0.1667, 0.5333], ["Ga", 0.0, 0.5, 0.4912], ["Ga", 0.1667, 0.8333, 0.4912], ["Ga", 0.0, 0.0, 0.4912], ["Ga", 0.1667, 0.3333, 0.4912], ["Ga", 0.3333, 0.6667, 0.4912], ["Ga", 0.3333, 0.1667, 0.4912], ["Ga", 0.5, 0.5, 0.4912], ["Ga", 0.6667, 0.8333, 0.4912], ["Ga", 0.5, 0.0, 0.4912], ["Ga", 0.6667, 0.3333, 0.4912], ["Ga", 0.8333, 0.6667, 0.4912], ["Ga", 0.8333, 0.1667, 0.4912], ["N", 0.1667, 0.6667, 0.4775], ["N", 0.3333, 1.0, 0.4775], ["N", 0.1667, 0.1667, 0.4775], ["N", 0.3333, 0.5, 0.4775], ["N", 0.5, 0.8333, 0.4775], ["N", 0.5, 0.3333, 0.4775], ["N", 0.6667, 0.6667, 0.4775], ["N", 0.8333, 1.0, 0.4775], ["N", 0.6667, 0.1667, 0.4775], ["N", 0.8333, 0.5, 0.4775], ["N", 0.0, 0.8333, 0.4775], ["N", 1.0, 0.3333, 0.4775], ["Ga", 0.1667, 0.6667, 0.4354], ["Ga", 0.3333, 1.0, 0.4354], ["Ga", 0.1667, 0.1667, 0.4354], ["Ga", 0.3333, 0.5, 0.4354], ["Ga", 0.5, 0.8333, 0.4354], ["Ga", 0.5, 0.3333, 0.4354], ["Ga", 0.6667, 0.6667, 0.4354], ["Ga", 0.8333, 1.0, 0.4354], ["Ga", 0.6667, 0.1667, 0.4354], ["Ga", 0.8333, 0.5, 0.4354], ["Ga", 0.0, 0.8333, 0.4354], ["Ga", 1.0, 0.3333, 0.4354], ["N", 0.0, 0.5, 0.4217], ["N", 0.1667, 0.8333, 0.4217], ["N", 0.0, 0.0, 0.4217], ["N", 0.1667, 0.3333, 0.4217], ["N", 0.3333, 0.6667, 0.4217], ["N", 0.3333, 0.1667, 0.4217], ["N", 0.5, 0.5, 0.4217], ["N", 0.6667, 0.8333, 0.4217], ["N", 0.5, 0.0, 0.4217], ["N", 0.6667, 0.3333, 0.4217], ["N", 0.8333, 0.6667, 0.4217], ["N", 0.8333, 0.1667, 0.4217], ["Ga", 0.0, 0.5, 0.3796], ["Ga", 0.1667, 0.8333, 0.3796], ["Ga", 0.0, 0.0, 0.3796], ["Ga", 0.1667, 0.3333, 0.3796], ["Ga", 0.3333, 0.6667, 0.3796], ["Ga", 0.3333, 0.1667, 0.3796], ["Ga", 0.5, 0.5, 0.3796], ["Ga", 0.6667, 0.8333, 0.3796], ["Ga", 0.5, 0.0, 0.3796], ["Ga", 0.6667, 0.3333, 0.3796], ["Ga", 0.8333, 0.6667, 0.3796], ["Ga", 0.8333, 0.1667, 0.3796], ["N", 0.1667, 0.6667, 0.3659], ["N", 0.3333, 1.0, 0.3659], ["N", 0.1667, 0.1667, 0.3659], ["N", 0.3333, 0.5, 0.3659], ["N", 0.5, 0.8333, 0.3659], ["N", 0.5, 0.3333, 0.3659], ["N", 0.6667, 0.6667, 0.3659], ["N", 0.8333, 1.0, 0.3659], ["N", 0.6667, 0.1667, 0.3659], ["N", 0.8333, 0.5, 0.3659], ["N", 0.0, 0.8333, 0.3659], ["N", 1.0, 0.3333, 0.3659], ["H", 0.3333, 1.0, 0.3439], ["H", 0.1667, 0.1667, 0.3439], ["H", 0.3333, 0.5, 0.3439], ["H", 0.5, 0.8333, 0.3439], ["H", 0.6667, 0.6667, 0.3439], ["H", 0.6667, 0.1667, 0.3439], ["H", 0.8333, 0.5, 0.3439], ["H", 0.0, 0.8333, 0.3439], ["H", 1.0, 0.3333, 0.3439], ["Ga", 0.997, 0.4978, 0.0075], ["Ga", 0.1622, 0.8348, 0.0042], ["Ga", 0.9986, 0.0088, 0.0008], ["Ga", 0.1693, 0.3382, 0.9967], ["Ga", 0.3296, 0.6655, 0.001], ["Ga", 0.3329, 0.1638, 0.0006], ["Ga", 0.4895, 0.4918, 0.9971], ["Ga", 0.676, 0.8244, 0.9977], ["Ga", 0.4938, 0.9928, 0.9976], ["Ga", 0.6601, 0.3277, 0.0002], ["Ga", 0.8336, 0.6634, 0.004], ["Ga", 0.8289, 0.167, 0.0009], ["N", 0.1629, 0.6658, 0.0151], ["N", 0.3361, 0.0008, 0.0152], ["N", 0.1694, 0.172, 0.0124], ["N", 0.3285, 0.4996, 0.0138], ["N", 0.5049, 0.831, 0.0114], ["N", 0.4971, 0.3308, 0.0138], ["N", 0.6592, 0.6544, 0.0139], ["N", 0.8289, 0.0006, 0.014], ["N", 0.6594, 0.1603, 0.0131], ["N", 0.8272, 0.4899, 0.0155], ["N", 0.9971, 0.8406, 0.0151], ["N", 0.0003, 0.3309, 0.0137], ["Ga", 0.168, 0.6675, 0.0573], ["Ga", 0.3357, 0.0017, 0.0564], ["Ga", 0.1677, 0.168, 0.0553], ["Ga", 0.3331, 0.4993, 0.0554], ["Ga", 0.502, 0.8341, 0.0546], ["Ga", 0.4997, 0.3339, 0.0556], ["Ga", 0.6638, 0.6648, 0.0556], ["Ga", 0.832, 0.9992, 0.0558], ["Ga", 0.665, 0.1654, 0.0554], ["Ga", 0.831, 0.498, 0.0574], ["Ga", 0.9997, 0.8353, 0.0568], ["Ga", 0.0008, 0.3311, 0.0564], ["N", 0.0, 0.5, 0.0696], ["N", 0.1667, 0.8333, 0.0696], ["N", 0.0, 0.0, 0.0696], ["N", 0.1667, 0.3333, 0.0696], ["N", 0.3333, 0.6667, 0.0696], ["N", 0.3333, 0.1667, 0.0696], ["N", 0.5, 0.5, 0.0696], ["N", 0.6667, 0.8333, 0.0696], ["N", 0.5, 0.0, 0.0696], ["N", 0.6667, 0.3333, 0.0696], ["N", 0.8333, 0.6667, 0.0696], ["N", 0.8333, 0.1667, 0.0696], ["Ga", 0.0, 0.5, 0.1116], ["Ga", 0.1667, 0.8333, 0.1116], ["Ga", 0.0, 0.0, 0.1116], ["Ga", 0.1667, 0.3333, 0.1116], ["Ga", 0.3333, 0.6667, 0.1116], ["Ga", 0.3333, 0.1667, 0.1116], ["Ga", 0.5, 0.5, 0.1116], ["Ga", 0.6667, 0.8333, 0.1116], ["Ga", 0.5, 0.0, 0.1116], ["Ga", 0.6667, 0.3333, 0.1116], ["Ga", 0.8333, 0.6667, 0.1116], ["Ga", 0.8333, 0.1667, 0.1116], ["N", 0.1667, 0.6667, 0.1254], ["N", 0.3333, 1.0, 0.1254], ["N", 0.1667, 0.1667, 0.1254], ["N", 0.3333, 0.5, 0.1254], ["N", 0.5, 0.8333, 0.1254], ["N", 0.5, 0.3333, 0.1254], ["N", 0.6667, 0.6667, 0.1254], ["N", 0.8333, 1.0, 0.1254], ["N", 0.6667, 0.1667, 0.1254], ["N", 0.8333, 0.5, 0.1254], ["N", 0.0, 0.8333, 0.1254], ["N", 1.0, 0.3333, 0.1254], ["Ga", 0.1667, 0.6667, 0.1674], ["Ga", 0.3333, 1.0, 0.1674], ["Ga", 0.1667, 0.1667, 0.1674], ["Ga", 0.3333, 0.5, 0.1674], ["Ga", 0.5, 0.8333, 0.1674], ["Ga", 0.5, 0.3333, 0.1674], ["Ga", 0.6667, 0.6667, 0.1674], ["Ga", 0.8333, 1.0, 0.1674], ["Ga", 0.6667, 0.1667, 0.1674], ["Ga", 0.8333, 0.5, 0.1674], ["Ga", 0.0, 0.8333, 0.1674], ["Ga", 1.0, 0.3333, 0.1674], ["N", 0.0, 0.5, 0.1812], ["N", 0.1667, 0.8333, 0.1812], ["N", 0.0, 0.0, 0.1812], ["N", 0.1667, 0.3333, 0.1812], ["N", 0.3333, 0.6667, 0.1812], ["N", 0.3333, 0.1667, 0.1812], ["N", 0.5, 0.5, 0.1812], ["N", 0.6667, 0.8333, 0.1812], ["N", 0.5, 0.0, 0.1812], ["N", 0.6667, 0.3333, 0.1812], ["N", 0.8333, 0.6667, 0.1812], ["N", 0.8333, 0.1667, 0.1812], ["Ga", 0.0, 0.5, 0.2232], ["Ga", 0.1667, 0.8333, 0.2232], ["Ga", 0.0, 0.0, 0.2232], ["Ga", 0.1667, 0.3333, 0.2232], ["Ga", 0.3333, 0.6667, 0.2232], ["Ga", 0.3333, 0.1667, 0.2232], ["Ga", 0.5, 0.5, 0.2232], ["Ga", 0.6667, 0.8333, 0.2232], ["Ga", 0.5, 0.0, 0.2232], ["Ga", 0.6667, 0.3333, 0.2232], ["Ga", 0.8333, 0.6667, 0.2232], ["Ga", 0.8333, 0.1667, 0.2232], ["N", 0.1667, 0.6667, 0.237], ["N", 0.3333, 1.0, 0.237], ["N", 0.1667, 0.1667, 0.237], ["N", 0.3333, 0.5, 0.237], ["N", 0.5, 0.8333, 0.237], ["N", 0.5, 0.3333, 0.237], ["N", 0.6667, 0.6667, 0.237], ["N", 0.8333, 1.0, 0.237], ["N", 0.6667, 0.1667, 0.237], ["N", 0.8333, 0.5, 0.237], ["N", 0.0, 0.8333, 0.237], ["N", 1.0, 0.3333, 0.237], ["H", 0.3333, 1.0, 0.2589], ["H", 0.1667, 0.1667, 0.2589], ["H", 0.3333, 0.5, 0.2589], ["H", 0.5, 0.8333, 0.2589], ["H", 0.6667, 0.6667, 0.2589], ["H", 0.6667, 0.1667, 0.2589], ["H", 0.8333, 0.5, 0.2589], ["H", 0.0, 0.8333, 0.2589], ["H", 1.0, 0.3333, 0.2589], ["N", 0.9433, 0.8587, 0.9269], ["O", 0.8304, 0.9446, 0.6984], ["O", 0.8419, 0.0464, 0.9215], ["O", 0.4819, 0.6797, 0.9243], ["Si", 0.9741, 0.6201, 0.716], ["Al", 0.983, 0.2259, 0.9407], ["Al", 0.8093, 0.9636, 0.8324], ["Si", 0.8295, 0.4843, 0.6547], ["O", 0.58, 0.5012, 0.8316], ["N", 0.6174, 0.1162, 0.7845], ["N", 0.6949, 0.7696, 0.7495], ["Si", 0.8989, 0.4693, 0.8098], ["Si", 0.4638, 0.9535, 0.7852], ["O", 0.3779, 0.6832, 0.6432], ["O", 0.0083, 0.2689, 0.901], ["O", 0.3483, 0.4553, 0.685], ["Si", 0.8155, 0.7245, 0.7601], ["Al", 0.0039, 0.3932, 0.7642], ["O", 0.718, 0.576, 0.9265], ["N", 0.7166, 0.2022, 0.9063], ["O", 0.9943, 0.0821, 0.9622], ["N", 0.0754, 0.2981, 0.7858], ["N", 0.0061, 0.0921, 0.8266], ["N", 0.4398, 0.6462, 0.8516], ["O", 0.0698, 0.9901, 0.8765], ["Si", 0.617, 0.4593, 0.8007], ["O", 0.7385, 0.4465, 0.8777], ["N", 0.2241, 0.9284, 0.9148], ["N", 0.8427, 0.2777, 0.7429], ["O", 0.3691, 0.9469, 0.8141], ["Al", 0.666, 0.1723, 0.9429], ["O", 0.6749, 0.9898, 0.743], ["N", 0.6846, 0.8275, 0.6409], ["O", 0.0079, 0.5291, 0.7842], ["O", 0.228, 0.8347, 0.8632], ["O", 0.5269, 0.337, 0.9072], ["Si", 0.6981, 0.2337, 0.8115], ["O", 0.6954, 0.3467, 0.642], ["N", 0.5151, 0.5334, 0.6453], ["Si", 0.1416, 0.1879, 0.6549], ["O", 0.5265, 0.9667, 0.6436], ["O", 0.3516, 0.164, 0.7379], ["Al", 0.7069, 0.6814, 0.655], ["N", 0.4283, 0.4352, 0.9592], ["N", 0.5201, 0.7564, 0.6873], ["O", 0.579, 0.1494, 0.7257], ["O", 0.3834, 0.8093, 0.9018], ["Si", 0.878, 0.9516, 0.9418], ["O", 0.5225, 0.8417, 0.7864], ["O", 0.9309, 0.6013, 0.8322], ["N", 0.4459, 0.0742, 0.8792], ["O", 0.9695, 0.4652, 0.6428], ["O", 0.6946, 0.6532, 0.6929], ["Si", 0.426, 0.6038, 0.6676], ["O", 0.596, 0.201, 0.8395], ["O", 0.0267, 0.4987, 0.8818], ["O", 0.745, 0.6194, 0.7894], ["Al", 0.401, 0.0342, 0.7261], ["O", 0.1909, 0.8566, 0.9666], ["N", 0.8772, 0.6597, 0.7358], ["O", 0.5998, 0.4373, 0.7388], ["O", 0.5374, 0.365, 0.6865], ["O", 0.1436, 0.3648, 0.9566], ["Si", 0.9716, 0.3138, 0.6526], ["O", 0.8376, 0.1823, 0.6395], ["Si", 0.6686, 0.8856, 0.7686], ["O", 0.8821, 0.6493, 0.9677], ["Si", 0.2906, 0.5595, 0.8298], ["Al", 0.2746, 0.3427, 0.7875], ["Al", 0.4096, 0.6619, 0.8895], ["O", 0.3148, 0.2426, 0.6494], ["Al", 0.9237, 0.5645, 0.8711], ["O", 0.179, 0.8556, 0.6461], ["N", 0.8763, 0.3032, 0.8215], ["N", 0.7269, 0.3934, 0.8013], ["Al", 0.6104, 0.2355, 0.8822], ["Si", 0.2003, 0.1566, 0.7473], ["N", 0.4763, 0.9831, 0.9536], ["Si", 0.5953, 0.6404, 0.8475], ["Si", 0.1115, 0.0296, 0.8424], ["N", 0.754, 0.8151, 0.9614], ["N", 0.459, 0.3528, 0.7864], ["O", 0.0527, 0.0406, 0.6392], ["Si", 0.555, 0.8471, 0.6551], ["O", 0.6009, 0.5953, 0.8815], ["O", 0.8288, 0.2071, 0.9613], ["N", 0.8371, 0.4735, 0.6937], ["Si", 0.8953, 0.367, 0.7116], ["Al", 0.6834, 0.4974, 0.7065], ["O", 0.3715, 0.9323, 0.7572], ["O", 0.102, 0.1628, 0.6886], ["Si", 0.0563, 0.8733, 0.9003], ["Al", 0.4811, 0.3157, 0.9449], ["Si", 0.82, 0.7123, 0.945], ["O", 0.9717, 0.7189, 0.8872], ["O", 0.3182, 0.6568, 0.9613], ["Al", 0.8821, 0.7488, 0.8169], ["O", 0.1005, 0.713, 0.6949], ["Al", 0.9905, 0.0441, 0.7818], ["Al", 0.6798, 0.7935, 0.7097], ["O", 0.3086, 0.9679, 0.6955], ["O", 0.047, 0.9086, 0.6909], ["Si", 0.1083, 0.4137, 0.882], ["N", 0.8356, 0.6331, 0.6434], ["O", 0.6223, 0.2938, 0.9603], ["N", 0.0347, 0.0526, 0.7394], ["N", 0.1239, 0.3236, 0.6422], ["Si", 0.1621, 0.8678, 0.68], ["O", 0.2219, 0.6565, 0.8233], ["O", 0.2963, 0.3364, 0.7463], ["O", 0.9323, 0.8488, 0.7824], ["Si", 0.4515, 0.3343, 0.7509], ["Al", 0.4331, 0.8008, 0.9384], ["Si", 0.3295, 0.9176, 0.8891], ["O", 0.7973, 0.982, 0.7917], ["Al", 0.8156, 0.1303, 0.891], ["Si", 0.9935, 0.0103, 0.7038], ["O", 0.2549, 0.4984, 0.9022], ["Al", 0.1989, 0.7989, 0.8277], ["O", 0.0694, 0.8708, 0.827], ["O", 0.1886, 0.1407, 0.7825], ["Si", 0.433, 0.3856, 0.6671], ["Si", 0.025, 0.2738, 0.8213], ["Si", 0.6821, 0.14, 0.7485], ["N", 0.7529, 0.7784, 0.8371], ["Si", 0.6469, 0.4966, 0.8973], ["Al", 0.3271, 0.5115, 0.9419], ["O", 0.2767, 0.1248, 0.838], ["O", 0.7694, 0.0458, 0.8589], ["O", 0.9518, 0.3066, 0.6872], ["O", 0.3425, 0.1392, 0.9581], ["O", 0.0286, 0.5072, 0.7283], ["N", 0.1486, 0.396, 0.8465], ["Al", 0.4092, 0.0845, 0.8417], ["O", 0.3351, 0.5077, 0.8019], ["Si", 0.3051, 0.9787, 0.9472]]}, "structure_after_r2scan": {"lattice_angstrom": [[9.567, 5.524, 0.0], [-9.567, 5.524, 0.0], [0.0, 0.0, 46.544]], "sites_fractional": [["Ga", 0.001, 0.5004, 0.6006], ["Ga", 0.1675, 0.8388, 0.6075], ["Ga", 0.0046, 0.0045, 0.6019], ["Ga", 0.1637, 0.3371, 0.6021], ["Ga", 0.3396, 0.6693, 0.603], ["Ga", 0.3348, 0.1733, 0.6015], ["Ga", 0.5048, 0.5086, 0.6041], ["Ga", 0.6763, 0.836, 0.6012], ["Ga", 0.5061, 0.9981, 0.605], ["Ga", 0.6711, 0.333, 0.6029], ["Ga", 0.8392, 0.6633, 0.6032], ["Ga", 0.8322, 0.1653, 0.6008], ["N", 0.1707, 0.6718, 0.5916], ["N", 0.3375, 0.0042, 0.5921], ["N", 0.1727, 0.1743, 0.5879], ["N", 0.3348, 0.5015, 0.5894], ["N", 0.5034, 0.8337, 0.5883], ["N", 0.5037, 0.3382, 0.5907], ["N", 0.6728, 0.6659, 0.5882], ["N", 0.8401, 0.0043, 0.5876], ["N", 0.664, 0.1646, 0.5888], ["N", 0.8363, 0.4985, 0.5875], ["N", 0.004, 0.8352, 0.5899], ["N", 0.9997, 0.3359, 0.5872], ["Ga", 0.1677, 0.6683, 0.5481], ["Ga", 0.334, 0.9999, 0.5484], ["Ga", 0.1672, 0.1678, 0.5465], ["Ga", 0.3338, 0.5003, 0.5474], ["Ga", 0.5006, 0.8337, 0.5471], ["Ga", 0.5009, 0.3348, 0.5477], ["Ga", 0.6677, 0.6664, 0.5471], ["Ga", 0.8343, 0.0004, 0.5464], ["Ga", 0.6657, 0.166, 0.5472], ["Ga", 0.8335, 0.5, 0.5465], ["Ga", 0.0005, 0.8331, 0.5479], ["Ga", 0.9999, 0.3336, 0.5462], ["N", 0.0, 0.5, 0.5333], ["N", 0.1667, 0.8333, 0.5333], ["N", 0.0, 0.0, 0.5333], ["N", 0.1667, 0.3333, 0.5333], ["N", 0.3333, 0.6667, 0.5333], ["N", 0.3333, 0.1667, 0.5333], ["N", 0.5, 0.5, 0.5333], ["N", 0.6667, 0.8333, 0.5333], ["N", 0.5, 0.0, 0.5333], ["N", 0.6667, 0.3333, 0.5333], ["N", 0.8333, 0.6667, 0.5333], ["N", 0.8333, 0.1667, 0.5333], ["Ga", 0.0, 0.5, 0.4912], ["Ga", 0.1667, 0.8333, 0.4912], ["Ga", 0.0, 0.0, 0.4912], ["Ga", 0.1667, 0.3333, 0.4912], ["Ga", 0.3333, 0.6667, 0.4912], ["Ga", 0.3333, 0.1667, 0.4912], ["Ga", 0.5, 0.5, 0.4912], ["Ga", 0.6667, 0.8333, 0.4912], ["Ga", 0.5, 0.0, 0.4912], ["Ga", 0.6667, 0.3333, 0.4912], ["Ga", 0.8333, 0.6667, 0.4912], ["Ga", 0.8333, 0.1667, 0.4912], ["N", 0.1667, 0.6667, 0.4775], ["N", 0.3333, 1.0, 0.4775], ["N", 0.1667, 0.1667, 0.4775], ["N", 0.3333, 0.5, 0.4775], ["N", 0.5, 0.8333, 0.4775], ["N", 0.5, 0.3333, 0.4775], ["N", 0.6667, 0.6667, 0.4775], ["N", 0.8333, 1.0, 0.4775], ["N", 0.6667, 0.1667, 0.4775], ["N", 0.8333, 0.5, 0.4775], ["N", 0.0, 0.8333, 0.4775], ["N", 1.0, 0.3333, 0.4775], ["Ga", 0.1667, 0.6667, 0.4354], ["Ga", 0.3333, 1.0, 0.4354], ["Ga", 0.1667, 0.1667, 0.4354], ["Ga", 0.3333, 0.5, 0.4354], ["Ga", 0.5, 0.8333, 0.4354], ["Ga", 0.5, 0.3333, 0.4354], ["Ga", 0.6667, 0.6667, 0.4354], ["Ga", 0.8333, 1.0, 0.4354], ["Ga", 0.6667, 0.1667, 0.4354], ["Ga", 0.8333, 0.5, 0.4354], ["Ga", 0.0, 0.8333, 0.4354], ["Ga", 1.0, 0.3333, 0.4354], ["N", 0.0, 0.5, 0.4217], ["N", 0.1667, 0.8333, 0.4217], ["N", 0.0, 0.0, 0.4217], ["N", 0.1667, 0.3333, 0.4217], ["N", 0.3333, 0.6667, 0.4217], ["N", 0.3333, 0.1667, 0.4217], ["N", 0.5, 0.5, 0.4217], ["N", 0.6667, 0.8333, 0.4217], ["N", 0.5, 0.0, 0.4217], ["N", 0.6667, 0.3333, 0.4217], ["N", 0.8333, 0.6667, 0.4217], ["N", 0.8333, 0.1667, 0.4217], ["Ga", 0.0, 0.5, 0.3796], ["Ga", 0.1667, 0.8333, 0.3796], ["Ga", 0.0, 0.0, 0.3796], ["Ga", 0.1667, 0.3333, 0.3796], ["Ga", 0.3333, 0.6667, 0.3796], ["Ga", 0.3333, 0.1667, 0.3796], ["Ga", 0.5, 0.5, 0.3796], ["Ga", 0.6667, 0.8333, 0.3796], ["Ga", 0.5, 0.0, 0.3796], ["Ga", 0.6667, 0.3333, 0.3796], ["Ga", 0.8333, 0.6667, 0.3796], ["Ga", 0.8333, 0.1667, 0.3796], ["N", 0.1667, 0.6667, 0.3659], ["N", 0.3333, 1.0, 0.3659], ["N", 0.1667, 0.1667, 0.3659], ["N", 0.3333, 0.5, 0.3659], ["N", 0.5, 0.8333, 0.3659], ["N", 0.5, 0.3333, 0.3659], ["N", 0.6667, 0.6667, 0.3659], ["N", 0.8333, 1.0, 0.3659], ["N", 0.6667, 0.1667, 0.3659], ["N", 0.8333, 0.5, 0.3659], ["N", 0.0, 0.8333, 0.3659], ["N", 1.0, 0.3333, 0.3659], ["H", 0.3333, 1.0, 0.3439], ["H", 0.1667, 0.1667, 0.3439], ["H", 0.3333, 0.5, 0.3439], ["H", 0.5, 0.8333, 0.3439], ["H", 0.6667, 0.6667, 0.3439], ["H", 0.6667, 0.1667, 0.3439], ["H", 0.8333, 0.5, 0.3439], ["H", 0.0, 0.8333, 0.3439], ["H", 1.0, 0.3333, 0.3439], ["Ga", 0.9966, 0.4979, 0.0063], ["Ga", 0.1611, 0.8346, 0.0039], ["Ga", 0.9974, 0.0084, 0.0003], ["Ga", 0.1692, 0.3381, 0.9962], ["Ga", 0.3289, 0.6651, 0.0009], ["Ga", 0.3317, 0.1632, 0.0001], ["Ga", 0.4877, 0.491, 0.997], ["Ga", 0.6758, 0.824, 0.9975], ["Ga", 0.4925, 0.9924, 0.9972], ["Ga", 0.6591, 0.3273, 0.9999], ["Ga", 0.8329, 0.6631, 0.0035], ["Ga", 0.8282, 0.1671, 0.0006], ["N", 0.1622, 0.6658, 0.0149], ["N", 0.3354, 0.0007, 0.015], ["N", 0.1685, 0.1715, 0.0123], ["N", 0.3274, 0.4993, 0.0139], ["N", 0.5042, 0.831, 0.0113], ["N", 0.4961, 0.3299, 0.0137], ["N", 0.6591, 0.6544, 0.0139], ["N", 0.8286, 0.0007, 0.0139], ["N", 0.6585, 0.1602, 0.0131], ["N", 0.8269, 0.4897, 0.0153], ["N", 0.996, 0.8404, 0.015], ["N", 0.9999, 0.3313, 0.0135], ["Ga", 0.1677, 0.6673, 0.057], ["Ga", 0.3357, 0.0018, 0.0562], ["Ga", 0.1676, 0.1681, 0.055], ["Ga", 0.3328, 0.4992, 0.0553], ["Ga", 0.502, 0.8342, 0.0544], ["Ga", 0.4995, 0.3337, 0.0553], ["Ga", 0.6638, 0.6647, 0.0554], ["Ga", 0.832, 0.9993, 0.0556], ["Ga", 0.6647, 0.1653, 0.0552], ["Ga", 0.831, 0.4979, 0.0571], ["Ga", 0.9995, 0.8353, 0.0565], ["Ga", 0.0008, 0.3315, 0.056], ["N", 0.0, 0.5, 0.0696], ["N", 0.1667, 0.8333, 0.0696], ["N", 0.0, 0.0, 0.0696], ["N", 0.1667, 0.3333, 0.0696], ["N", 0.3333, 0.6667, 0.0696], ["N", 0.3333, 0.1667, 0.0696], ["N", 0.5, 0.5, 0.0696], ["N", 0.6667, 0.8333, 0.0696], ["N", 0.5, 0.0, 0.0696], ["N", 0.6667, 0.3333, 0.0696], ["N", 0.8333, 0.6667, 0.0696], ["N", 0.8333, 0.1667, 0.0696], ["Ga", 0.0, 0.5, 0.1116], ["Ga", 0.1667, 0.8333, 0.1116], ["Ga", 0.0, 0.0, 0.1116], ["Ga", 0.1667, 0.3333, 0.1116], ["Ga", 0.3333, 0.6667, 0.1116], ["Ga", 0.3333, 0.1667, 0.1116], ["Ga", 0.5, 0.5, 0.1116], ["Ga", 0.6667, 0.8333, 0.1116], ["Ga", 0.5, 0.0, 0.1116], ["Ga", 0.6667, 0.3333, 0.1116], ["Ga", 0.8333, 0.6667, 0.1116], ["Ga", 0.8333, 0.1667, 0.1116], ["N", 0.1667, 0.6667, 0.1254], ["N", 0.3333, 1.0, 0.1254], ["N", 0.1667, 0.1667, 0.1254], ["N", 0.3333, 0.5, 0.1254], ["N", 0.5, 0.8333, 0.1254], ["N", 0.5, 0.3333, 0.1254], ["N", 0.6667, 0.6667, 0.1254], ["N", 0.8333, 1.0, 0.1254], ["N", 0.6667, 0.1667, 0.1254], ["N", 0.8333, 0.5, 0.1254], ["N", 0.0, 0.8333, 0.1254], ["N", 1.0, 0.3333, 0.1254], ["Ga", 0.1667, 0.6667, 0.1674], ["Ga", 0.3333, 1.0, 0.1674], ["Ga", 0.1667, 0.1667, 0.1674], ["Ga", 0.3333, 0.5, 0.1674], ["Ga", 0.5, 0.8333, 0.1674], ["Ga", 0.5, 0.3333, 0.1674], ["Ga", 0.6667, 0.6667, 0.1674], ["Ga", 0.8333, 1.0, 0.1674], ["Ga", 0.6667, 0.1667, 0.1674], ["Ga", 0.8333, 0.5, 0.1674], ["Ga", 0.0, 0.8333, 0.1674], ["Ga", 1.0, 0.3333, 0.1674], ["N", 0.0, 0.5, 0.1812], ["N", 0.1667, 0.8333, 0.1812], ["N", 0.0, 0.0, 0.1812], ["N", 0.1667, 0.3333, 0.1812], ["N", 0.3333, 0.6667, 0.1812], ["N", 0.3333, 0.1667, 0.1812], ["N", 0.5, 0.5, 0.1812], ["N", 0.6667, 0.8333, 0.1812], ["N", 0.5, 0.0, 0.1812], ["N", 0.6667, 0.3333, 0.1812], ["N", 0.8333, 0.6667, 0.1812], ["N", 0.8333, 0.1667, 0.1812], ["Ga", 0.0, 0.5, 0.2232], ["Ga", 0.1667, 0.8333, 0.2232], ["Ga", 0.0, 0.0, 0.2232], ["Ga", 0.1667, 0.3333, 0.2232], ["Ga", 0.3333, 0.6667, 0.2232], ["Ga", 0.3333, 0.1667, 0.2232], ["Ga", 0.5, 0.5, 0.2232], ["Ga", 0.6667, 0.8333, 0.2232], ["Ga", 0.5, 0.0, 0.2232], ["Ga", 0.6667, 0.3333, 0.2232], ["Ga", 0.8333, 0.6667, 0.2232], ["Ga", 0.8333, 0.1667, 0.2232], ["N", 0.1667, 0.6667, 0.237], ["N", 0.3333, 1.0, 0.237], ["N", 0.1667, 0.1667, 0.237], ["N", 0.3333, 0.5, 0.237], ["N", 0.5, 0.8333, 0.237], ["N", 0.5, 0.3333, 0.237], ["N", 0.6667, 0.6667, 0.237], ["N", 0.8333, 1.0, 0.237], ["N", 0.6667, 0.1667, 0.237], ["N", 0.8333, 0.5, 0.237], ["N", 0.0, 0.8333, 0.237], ["N", 1.0, 0.3333, 0.237], ["H", 0.3333, 1.0, 0.2589], ["H", 0.1667, 0.1667, 0.2589], ["H", 0.3333, 0.5, 0.2589], ["H", 0.5, 0.8333, 0.2589], ["H", 0.6667, 0.6667, 0.2589], ["H", 0.6667, 0.1667, 0.2589], ["H", 0.8333, 0.5, 0.2589], ["H", 0.0, 0.8333, 0.2589], ["H", 1.0, 0.3333, 0.2589], ["N", 0.9398, 0.8564, 0.9264], ["O", 0.8297, 0.9449, 0.6981], ["O", 0.8393, 0.0447, 0.9214], ["O", 0.4787, 0.6766, 0.9244], ["Si", 0.9711, 0.6174, 0.7161], ["Al", 0.9798, 0.2247, 0.9404], ["Al", 0.808, 0.9623, 0.8325], ["Si", 0.8264, 0.4824, 0.655], ["O", 0.5777, 0.4999, 0.8318], ["N", 0.6143, 0.1139, 0.7844], ["N", 0.6924, 0.768, 0.7496], ["Si", 0.8956, 0.467, 0.8097], ["Si", 0.4613, 0.9507, 0.7853], ["O", 0.3765, 0.6824, 0.6432], ["O", 0.007, 0.2664, 0.9009], ["O", 0.349, 0.4577, 0.6852], ["Si", 0.8109, 0.7202, 0.7601], ["Al", 0.0028, 0.393, 0.7643], ["O", 0.7143, 0.5725, 0.9265], ["N", 0.7168, 0.2022, 0.906], ["O", 0.9921, 0.08, 0.962], ["N", 0.0764, 0.3008, 0.7859], ["N", 0.0042, 0.089, 0.8263], ["N", 0.4381, 0.6448, 0.8516], ["O", 0.0665, 0.9853, 0.8761], ["Si", 0.6131, 0.4563, 0.8009], ["O", 0.7333, 0.4418, 0.8777], ["N", 0.2215, 0.9255, 0.9145], ["N", 0.8411, 0.2748, 0.743], ["O", 0.3664, 0.9442, 0.8142], ["Al", 0.6643, 0.1726, 0.9423], ["O", 0.6719, 0.9869, 0.743], ["N", 0.6848, 0.8274, 0.6407], ["O", 0.0038, 0.5281, 0.784], ["O", 0.2248, 0.831, 0.8633], ["O", 0.5186, 0.3361, 0.9075], ["Si", 0.6964, 0.2318, 0.8113], ["O", 0.6946, 0.345, 0.6417], ["N", 0.5144, 0.5346, 0.6453], ["Si", 0.1425, 0.1897, 0.6553], ["O", 0.5286, 0.9681, 0.6433], ["O", 0.3489, 0.1606, 0.7382], ["Al", 0.7061, 0.6818, 0.6554], ["N", 0.4214, 0.4316, 0.9596], ["N", 0.5203, 0.7586, 0.6872], ["O", 0.5771, 0.1466, 0.7254], ["O", 0.382, 0.8079, 0.9017], ["Si", 0.8759, 0.9497, 0.9414], ["O", 0.5203, 0.8396, 0.7866], ["O", 0.927, 0.599, 0.8323], ["N", 0.4443, 0.0717, 0.8789], ["O", 0.9669, 0.4634, 0.6427], ["O", 0.6926, 0.6547, 0.693], ["Si", 0.426, 0.606, 0.6677], ["O", 0.5941, 0.198, 0.8392], ["O", 0.0215, 0.4935, 0.8815], ["O", 0.7407, 0.616, 0.7894], ["Al", 0.399, 0.0321, 0.7265], ["O", 0.1861, 0.8566, 0.9664], ["N", 0.8684, 0.6531, 0.7351], ["O", 0.5946, 0.436, 0.739], ["O", 0.541, 0.3692, 0.6866], ["O", 0.1394, 0.364, 0.9566], ["Si", 0.9709, 0.3136, 0.6529], ["O", 0.8385, 0.1814, 0.6395], ["Si", 0.6664, 0.8837, 0.7688], ["O", 0.8794, 0.6472, 0.9673], ["Si", 0.2897, 0.5586, 0.8297], ["Al", 0.2725, 0.3433, 0.7875], ["Al", 0.4081, 0.66, 0.8894], ["O", 0.3159, 0.246, 0.6497], ["Al", 0.919, 0.5603, 0.871], ["O", 0.1777, 0.8541, 0.6462], ["N", 0.8745, 0.3017, 0.8213], ["N", 0.7235, 0.3908, 0.8013], ["Al", 0.6108, 0.2297, 0.8808], ["Si", 0.1975, 0.1542, 0.7477], ["N", 0.4731, 0.9812, 0.9535], ["Si", 0.594, 0.6397, 0.8475], ["Si", 0.1088, 0.0262, 0.8421], ["N", 0.7522, 0.8136, 0.9612], ["N", 0.455, 0.3494, 0.7867], ["O", 0.0555, 0.0435, 0.639], ["Si", 0.5581, 0.8502, 0.6554], ["O", 0.5997, 0.5941, 0.8816], ["O", 0.826, 0.2053, 0.9613], ["N", 0.8354, 0.4714, 0.6937], ["Si", 0.8926, 0.3646, 0.7119], ["Al", 0.6856, 0.5024, 0.7077], ["O", 0.3691, 0.9288, 0.7573], ["O", 0.1017, 0.1631, 0.6888], ["Si", 0.054, 0.8696, 0.9], ["Al", 0.4769, 0.3148, 0.9448], ["Si", 0.8172, 0.7099, 0.9444], ["O", 0.9686, 0.7137, 0.8877], ["O", 0.3157, 0.6553, 0.9614], ["Al", 0.8791, 0.745, 0.8169], ["O", 0.097, 0.7121, 0.695], ["Al", 0.9883, 0.0383, 0.782], ["Al", 0.6793, 0.7955, 0.71], ["O", 0.3075, 0.9659, 0.6957], ["O", 0.0464, 0.9093, 0.6904], ["Si", 0.106, 0.4113, 0.8817], ["N", 0.8329, 0.6311, 0.6434], ["O", 0.6188, 0.2923, 0.9602], ["N", 0.0326, 0.0496, 0.7395], ["N", 0.1234, 0.3243, 0.6423], ["Si", 0.1609, 0.8671, 0.6801], ["O", 0.2188, 0.6539, 0.8232], ["O", 0.2935, 0.3335, 0.7464], ["O", 0.9298, 0.8439, 0.7822], ["Si", 0.4478, 0.3309, 0.7513], ["Al", 0.4302, 0.7984, 0.9382], ["Si", 0.3278, 0.9156, 0.8888], ["O", 0.7961, 0.9798, 0.7916], ["Al", 0.8149, 0.1291, 0.8908], ["Si", 0.9927, 0.0101, 0.7039], ["O", 0.2517, 0.4973, 0.9021], ["Al", 0.1962, 0.7961, 0.8278], ["O", 0.0677, 0.8678, 0.8267], ["O", 0.1851, 0.1391, 0.7827], ["Si", 0.4345, 0.3882, 0.6676], ["Si", 0.0239, 0.2725, 0.821], ["Si", 0.6798, 0.1374, 0.7485], ["N", 0.7517, 0.7772, 0.8371], ["Si", 0.6415, 0.492, 0.8973], ["Al", 0.3233, 0.5098, 0.9415], ["O", 0.2741, 0.1223, 0.838], ["O", 0.7678, 0.0459, 0.8587], ["O", 0.9504, 0.306, 0.6874], ["O", 0.34, 0.1376, 0.958], ["O", 0.0264, 0.5057, 0.7283], ["N", 0.1479, 0.3937, 0.8465], ["Al", 0.4068, 0.0826, 0.8415], ["O", 0.3365, 0.5088, 0.8019], ["Si", 0.3017, 0.9766, 0.9469]]}, "definitions": "The barrier for holes is the channel's valence edge less the insulator's, and that for electrons is the insulator's conduction edge less the channel's. By our own rule, the glass's valence edge passes over one filled level for every 20 anions, which in oxides usually puts it 0.2 to 0.7 eV under the highest, and with nitrogen can put it further. Its conduction edge passes over up to as many empty levels that are spread over fewer than ten atoms.", "run_times": ["r²SCAN and HSE06 on the channel's crystal (4 atoms): 11 s on 16 vCPUs (Intel Xeon).", "melt, quench and vibrations of the glass with PET-MAD, 6 runs (123 atoms): 1,863 to 3,898 s each on 4 vCPUs (AMD EPYC).", "r²SCAN relaxation of the glass in the DFT code, 6 runs (123 atoms): 107 to 436 s each on 16 vCPUs (AMD EPYC, Intel Xeon).", "levels of the glass in the DFT code, once with HSE06 and twice with dielectric-dependent PBE0, 6 runs (123 atoms): 166 to 406 s each on 16 vCPUs (AMD EPYC, Intel Xeon).", "melt and quench of the insulator on the channel with PET-MAD, 10 runs (304 atoms): 1,419 to 1,683 s each on 16 vCPUs (AMD EPYC).", "r²SCAN relaxation of the stack in the DFT code, 10 runs (394 atoms): 332 to 1,007 s each on 16 vCPUs (Intel Xeon)."]}